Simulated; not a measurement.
{"material": "amorphous SiO₂/largely crystalline HfO₂ with an oxide layer of 75% Ba and 25% Ge", "family": "dipole layers between amorphous silica and largely crystalline hafnia", "design": {"dopant": "Ba", "codopant": "Ge", "share": 25}, "added_cations_1e14_per_cm2": {"Ba": 5.44, "Ge": 1.81}, "method": "Learned potentials made this structure. NEP89 quenched the two films, and PET-MAD relaxed them, and then, with every mass set to 25 u, melted the middle of the stack at 5000 K, held it at 3200 K for 4.5 ps, cooled it to 1400 K in 9 ps and then to 100 K, and relaxed it. r²SCAN at 500 eV (PAW, Γ point, dipole correction) then relaxed it for up to 12 steps, towards 0.12 eV/Å. Atoms tagged 0 stayed where the potentials put them, and those tagged 2 moved as one body. The undoped stacks' and crystalline oxides' values were calculated beforehand in the DFT code, with the same PAW files. A threshold shift is the vacuum step of a blank, which is the same stack with a layer of HfO₂, less this stack's.", "check_against_measurements": "This method missed its check: for six elements, differences between mean shifts were 0.32 V off, where 0.25 was allowed and predicting no change gives 0.44. That supports a large change's direction, and not its size. The other quantities are unchecked. No measured shift was compared for Ba. No measured shift was compared for Ge.", "limits": "There is no silicon channel, gate metal or fixed charge, and the layer was put at the interface by hand. The potentials have no explicit long-range electrostatics. PET-MAD's energies favour large dipoles more than r²SCAN's do, so it probably exaggerates differences between layers. The slab's free faces can set its gap. The melt's height is fixed by an assumed volume for each oxide, which the added thickness mostly repeats.", "note": "This is one small glass. Its step scatters from glass to glass by 0.6 to 1.2 V, depending on the layer, so only the mean of many is a prediction. A state's shares are as the DFT code divides it among the atoms, and another division would give other shares.", "zero_of_the_shifts": "The blank only adds HfO₂ to HfO₂, which should shift nothing, yet its vacuum step lies 0.26 ± 0.05 V from that of the stack with no layer, for an unknown cause. So the zero of these shifts is unsure by about that much, and those from the blank were mostly more negative than the measured ones.", "threshold_shift_of_all_cells_V": {"mean": -1.152, "standard_error": 0.093, "cells": 126, "mean_from_the_stack_with_no_layer": -0.889}, "r2SCAN": {"vacuum_step_hafnia_less_silica_eV": -0.12, "slab_gap_eV": 4.08, "highest_filled_state_shares": {"O": 0.95, "Si": 0.0, "Hf": 0.05, "Ba": 0.0, "Ge": 0.0}, "lowest_empty_state_shares": {"O": 0.66, "Si": 0.14, "Hf": 0.07, "Ba": 0.06, "Ge": 0.07}, "threshold_shift_V": -0.896, "largest_force_left_eV_per_angstrom": 0.106, "dopants": {"Ba": {"effective_coordination_number": 5.45, "oxygen_bond_angstrom": 2.685, "share_of_its_oxygens_on_Si": 0.56, "share_of_its_oxygens_on_Hf": 0.44}, "Ge": {"effective_coordination_number": 3.95, "oxygen_bond_angstrom": 1.751, "share_of_its_oxygens_on_Si": 0.25, "share_of_its_oxygens_on_Hf": 0.62}}, "Si_O_Si_bridges": 43, "oxygens_on_one_Si": 10, "O_O_bonds": 0}, "structure_from_the_learned_potentials": {"cell_angstrom": [10.5, 10.5, 29.0], "elements": "O Si O O O Si Si Si Si O O Si O O O O Si O O O O O O Si O Si O O O O O Si O O O O Si O O Si O O Si O Si Si O O O Si Si Si Si O Si Si O Si O O O Si Si O O O O O O O O O O Hf O O O Hf Hf Hf O O O Hf O O O O Hf Hf Hf Hf O Hf Hf O O O O O Hf Hf O O O Hf Hf Hf O O O O O O O Hf O O O O O O O Hf O O Hf Hf Hf O O Hf O O O O Hf O O O O O O Hf Ba O O O Ba O O Ba O Ba O Ba O Ba Ge O Ge O", "tags": "100111011111110000011000110101110111101010111000010100011101000001110001222211122121211111112122112221212221222211121112211212122111221122112212111111111111111111", "positions_angstrom": [[4.247, 10.108, 14.473], [4.524, 10.298, 5.758], [1.972, 4.996, 6.304], [5.495, 9.508, 12.3], [2.028, 4.36, 10.689], [4.396, 1.226, 10.685], [3.104, 3.962, 6.875], [10.062, 6.628, 12.22], [6.409, 7.795, 10.136], [1.163, 8.586, 10.127], [8.97, 7.002, 13.314], [1.433, 8.836, 11.769], [3.815, 1.01, 12.184], [4.449, 3.79, 15.02], [4.598, 0.019, 7.396], [3.506, 0.895, 5.095], [0.924, 6.164, 6.77], [7.426, 4.479, 6.152], [9.435, 8.549, 8.468], [2.384, 4.254, 13.34], [7.391, 8.944, 10.702], [1.912, 10.171, 6.7], [0.801, 6.593, 8.339], [9.848, 1.529, 6.103], [9.767, 6.872, 10.592], [5.85, 5.293, 11.507], [3.828, 8.836, 5.534], [7.744, 0.264, 12.682], [4.62, 3.964, 6.207], [5.988, 0.899, 10.635], [4.516, 5.118, 10.627], [0.017, 7.65, 9.357], [3.237, 8.404, 8.053], [3.527, 0.158, 9.756], [6.037, 6.907, 11.491], [1.859, 3.442, 15.813], [4.066, 10.035, 12.885], [7.57, 10.186, 7.352], [7.139, 4.607, 10.718], [2.565, 8.672, 6.578], [0.623, 10.105, 12.23], [9.697, 3.078, 6.509], [5.93, 4.425, 14.569], [5.795, 4.552, 12.913], [2.914, 4.313, 14.872], [2.15, 1.126, 5.978], [9.974, 0.565, 7.416], [9.91, 5.659, 6.386], [6.497, 2.114, 6.739], [3.44, 4.182, 9.917], [7.138, 0.727, 6.168], [6.802, 10.229, 11.539], [8.919, 4.444, 6.857], [8.658, 4.427, 8.476], [4.135, 9.626, 8.681], [7.277, 5.028, 9.148], [5.254, 8.678, 9.408], [1.286, 4.042, 12.135], [6.092, 4.233, 8.354], [2.991, 8.973, 12.269], [2.488, 2.455, 6.874], [8.942, 10.105, 8.234], [6.124, 3.7, 6.81], [1.508, 7.546, 6.096], [8.492, 1.073, 5.323], [7.029, 6.654, 9.109], [8.915, 0.368, 9.632], [0.016, 5.061, 12.376], [3.309, 4.565, 8.34], [6.03, 0.002, 5.222], [0.724, 1.404, 5.246], [3.95, 2.642, 10.08], [3.368, 2.741, 22.087], [5.118, 3.858, 22.368], [10.371, 5.268, 21.886], [5.111, 5.229, 23.837], [1.655, 4.12, 20.267], [6.878, 0.189, 19.858], [6.922, 5.313, 19.685], [6.871, 1.275, 23.478], [6.868, 0.018, 21.896], [5.1, 9.342, 20.234], [1.617, 10.478, 23.85], [1.569, 3.043, 18.528], [6.865, 7.992, 22.079], [3.485, 9.576, 18.19], [1.684, 9.402, 20.173], [10.346, 9.524, 18.267], [1.438, 8.14, 18.514], [3.267, 0.334, 19.766], [10.26, 5.501, 19.746], [3.875, 0.168, 16.433], [3.356, 5.269, 21.886], [4.957, 2.887, 18.356], [8.621, 3.856, 22.371], [8.614, 5.231, 23.838], [8.496, 1.284, 19.343], [5.061, 4.059, 20.205], [8.623, 10.479, 23.848], [5.118, 10.479, 23.851], [5.115, 9.109, 22.378], [3.368, 5.51, 19.8], [3.365, 0.017, 21.894], [6.818, 9.496, 18.247], [10.37, 2.742, 22.089], [3.361, 6.52, 23.472], [1.618, 3.859, 22.375], [10.224, 0.329, 19.76], [10.37, 0.019, 21.89], [10.364, 7.993, 22.082], [5.122, 2.422, 23.898], [1.61, 7.672, 23.901], [8.603, 4.199, 20.282], [8.55, 6.647, 19.823], [10.327, 6.98, 18.152], [3.369, 1.272, 23.478], [6.839, 6.867, 18.108], [1.838, 8.214, 16.406], [3.16, 1.617, 18.063], [1.621, 2.421, 23.905], [5.116, 7.669, 23.9], [1.621, 6.648, 19.912], [1.444, 1.46, 19.907], [6.863, 6.522, 23.467], [0.043, 4.323, 18.17], [6.861, 5.268, 21.882], [5.245, 8.074, 18.553], [8.616, 9.11, 22.374], [10.37, 1.27, 23.478], [2.096, 0.625, 15.599], [5.115, 6.593, 19.94], [8.574, 8.162, 18.326], [6.872, 2.742, 22.084], [8.611, 7.671, 23.899], [8.596, 8.179, 16.316], [3.38, 6.914, 18.095], [1.614, 9.11, 22.375], [3.364, 7.992, 22.088], [2.929, 5.886, 15.325], [3.34, 4.172, 18.234], [1.615, 5.23, 23.848], [8.619, 2.422, 23.905], [8.608, 9.384, 20.25], [10.364, 6.523, 23.472], [0.024, 9.254, 14.702], [0.936, 7.485, 12.547], [6.665, 3.94, 18.104], [5.195, 1.382, 19.713], [8.617, 2.593, 12.719], [4.719, 8.296, 16.355], [7.196, 3.464, 14.867], [8.669, 5.572, 16.11], [0.319, 1.777, 17.463], [8.04, 1.832, 16.754], [9.982, 1.678, 14.875], [6.721, 8.194, 14.354], [6.208, 5.876, 15.163], [0.729, 1.09, 10.08], [3.289, 7.251, 16.325], [0.625, 2.616, 12.059], [0.914, 1.883, 15.803], [5.371, 1.419, 16.84]]}, "structure_after_r2SCAN": {"cell_angstrom": [10.5, 10.5, 29.0], "elements": "O Si O O O Si Si Si Si O O Si O O O O Si O O O O O O Si O Si O O O O O Si O O O O Si O O Si O O Si O Si Si O O O Si Si Si Si O Si Si O Si O O O Si Si O O O O O O O O O O Hf O O O Hf Hf Hf O O O Hf O O O O Hf Hf Hf Hf O Hf Hf O O O O O Hf Hf O O O Hf Hf Hf O O O O O O O Hf O O O O O O O Hf O O Hf Hf Hf O O Hf O O O O Hf O O O O O O Hf Ba O O O Ba O O Ba O Ba O Ba O Ba Ge O Ge O", "tags": "100111011111110000011000110101110111101010111000010100011101000001110001222211122121211111112122112221212221222211121112211212122111221122112212111111111111111111", "positions_angstrom": [[4.108, 10.133, 14.374], [4.524, 10.298, 5.758], [1.972, 4.996, 6.304], [5.382, 9.508, 12.22], [1.92, 4.266, 10.555], [4.437, 1.277, 10.679], [3.104, 3.962, 6.875], [9.998, 6.62, 12.141], [6.4, 7.793, 10.105], [1.14, 8.573, 10.091], [8.853, 6.98, 13.175], [1.352, 8.843, 11.734], [3.758, 1.059, 12.131], [4.18, 3.81, 14.974], [4.598, 0.019, 7.396], [3.506, 0.895, 5.095], [0.924, 6.164, 6.77], [7.426, 4.479, 6.152], [9.435, 8.549, 8.468], [2.28, 4.002, 13.115], [7.374, 8.943, 10.667], [1.912, 10.171, 6.7], [0.801, 6.593, 8.339], [9.848, 1.529, 6.103], [9.727, 6.839, 10.52], [5.703, 5.341, 11.456], [3.828, 8.836, 5.534], [7.723, 0.073, 12.744], [4.62, 3.964, 6.207], [6.035, 0.946, 10.719], [4.383, 5.262, 10.546], [0.006, 7.644, 9.335], [3.237, 8.404, 8.053], [3.586, 0.206, 9.735], [5.984, 6.937, 11.453], [1.505, 3.333, 15.537], [3.958, 10.07, 12.799], [7.57, 10.186, 7.352], [7.018, 4.624, 10.715], [2.565, 8.672, 6.578], [0.531, 10.124, 12.125], [9.697, 3.078, 6.509], [5.691, 4.336, 14.452], [5.448, 4.6, 12.818], [2.626, 4.198, 14.684], [2.15, 1.126, 5.978], [9.974, 0.565, 7.416], [9.91, 5.659, 6.386], [6.497, 2.114, 6.739], [3.393, 4.194, 9.904], [7.138, 0.727, 6.168], [6.755, 10.16, 11.57], [8.919, 4.444, 6.857], [8.658, 4.427, 8.476], [4.135, 9.626, 8.681], [7.266, 5.032, 9.148], [5.264, 8.68, 9.366], [1.12, 3.964, 11.974], [6.092, 4.233, 8.354], [2.913, 8.998, 12.171], [2.488, 2.455, 6.874], [8.942, 10.105, 8.234], [6.124, 3.7, 6.81], [1.508, 7.546, 6.096], [8.492, 1.073, 5.323], [7.037, 6.655, 9.086], [8.903, 0.38, 9.621], [-0.034, 5.069, 12.33], [3.309, 4.565, 8.34], [6.03, 0.002, 5.222], [0.724, 1.404, 5.246], [4.046, 2.712, 10.09], [2.612, 2.584, 21.798], [4.362, 3.7, 22.079], [9.615, 5.111, 21.597], [4.355, 5.071, 23.548], [0.886, 3.959, 19.963], [6.155, 0.05, 19.551], [6.18, 5.214, 19.409], [6.114, 1.118, 23.188], [6.112, -0.139, 21.606], [4.355, 9.207, 19.961], [0.86, 10.321, 23.56], [0.908, 2.878, 18.222], [6.109, 7.835, 21.789], [2.795, 9.454, 17.911], [0.944, 9.248, 19.888], [9.609, 9.341, 18.017], [0.667, 7.962, 18.242], [2.559, 0.187, 19.498], [9.511, 5.282, 19.445], [3.4, 0.095, 16.251], [2.6, 5.111, 21.597], [4.283, 2.777, 18.14], [7.865, 3.699, 22.082], [7.858, 5.074, 23.549], [7.82, 1.115, 19.094], [4.313, 3.925, 19.946], [7.867, 10.322, 23.558], [4.362, 10.322, 23.562], [4.359, 8.952, 22.089], [2.611, 5.373, 19.529], [2.609, -0.14, 21.605], [6.057, 9.34, 17.954], [9.614, 2.584, 21.799], [2.605, 6.362, 23.182], [0.862, 3.702, 22.085], [9.521, 0.122, 19.522], [9.613, -0.138, 21.601], [9.608, 7.836, 21.792], [4.366, 2.264, 23.608], [0.854, 7.515, 23.612], [7.867, 4.034, 19.974], [7.84, 6.487, 19.565], [9.584, 6.764, 17.872], [2.613, 1.115, 23.188], [6.077, 6.768, 17.892], [1.003, 7.969, 16.11], [2.535, 1.492, 17.786], [0.864, 2.264, 23.616], [4.36, 7.512, 23.61], [0.856, 6.489, 19.643], [0.722, 1.294, 19.574], [6.107, 6.365, 23.178], [-0.686, 4.092, 17.819], [6.104, 5.11, 21.593], [4.476, 7.938, 18.316], [7.86, 8.952, 22.085], [9.614, 1.113, 23.189], [1.727, 0.527, 15.211], [4.335, 6.459, 19.69], [7.813, 7.984, 18.072], [6.116, 2.585, 21.795], [7.855, 7.514, 23.609], [8.015, 8.065, 16.08], [2.61, 6.791, 17.83], [0.858, 8.952, 22.086], [2.607, 7.835, 21.798], [2.419, 5.784, 15.014], [2.634, 4.051, 17.969], [0.858, 5.072, 23.559], [7.863, 2.265, 23.615], [7.842, 9.213, 19.959], [9.608, 6.366, 23.182], [-0.735, 9.429, 14.329], [0.834, 7.508, 12.501], [5.941, 3.854, 17.884], [4.472, 1.242, 19.503], [8.317, 2.525, 12.42], [3.97, 8.157, 16.092], [6.878, 3.265, 14.542], [8.821, 5.672, 15.529], [-0.149, 1.592, 17.023], [7.681, 2.167, 16.692], [9.632, 1.752, 14.473], [6.115, 8.085, 14.469], [6.154, 5.717, 15.076], [0.77, 1.048, 9.992], [2.531, 7.148, 16.067], [0.329, 2.617, 11.798], [0.552, 1.793, 15.417], [4.873, 1.33, 16.724]]}, "run_times": ["melt and quench of 2 cells with the learned potential PET-MAD, 64 runs (162 atoms): 2,371 to 5,927 s each on 4 vCPUs (AMD EPYC, Intel Xeon).", "r²SCAN relaxation, 126 runs (162 atoms): 121 to 983 s each on 16 vCPUs (AMD EPYC, Intel Xeon).", "HSE06 single point, 4 runs (162 atoms): 377 to 1,024 s each on 16 vCPUs (AMD EPYC, Intel Xeon).", "r²SCAN relaxation (162 atoms): 635 s on 16 vCPUs (AMD EPYC)."]}